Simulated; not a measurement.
{"formula": "Cu2ZnSiS4", "space_group": "Pmn2_1", "property": "relaxed structure and ground state", "method": {"name": "optB88-vdW", "program": "VASP 6.6.1", "in_general": "The crystal is relaxed with density functional theory in VASP, a plane-wave PAW code, using optB88-vdW, a nonlocal van der Waals functional, with spin. DFT starts from a learned potential's guess (PET-MAD or PET-OMat) where that lies near the starting structure, and from the starting structure too where the guess goes far. A few collinear magnetic orders are tried wherever a moment survives, and the relaxation keeps the starting symmetry unless such an order lowers it. All this is at 0 K, for perfectly ordered crystals, without zero-point energy, spin–orbit coupling or a Hubbard U. VASP gives the energies, forces and stresses, and our own optimiser moves the atoms and the cell, with the stress corrected for the finite cutoff."}, "values": {"volume_Å3_per_atom": 18.39, "density_g_per_cm3": 3.94, "formation_energy_eV_per_atom": -0.614, "band_gap_eV": 1.24, "least_direct_gap_eV": 1.24, "magnetic_order": "none"}, "structure": {"cell": {"a": 7.371, "b": 6.466, "c": 6.174}, "sites": [["Cu", "4b", 0.2479, 0.1725, 0], ["Zn", "2a", 0, 0.3489, 0.49], ["Si", "2a", 0, 0.6702, 0.9888], ["S", "2a", 0, 0.3557, 0.8726], ["S", "2a", 0, 0.6804, 0.3393], ["S", "4b", 0.2372, 0.8345, 0.8709]], "relaxed_in": "optB88-vdW", "starting_structure": "a measured one from the Crystallography Open Database", "before_relaxation": {"space_group": "Pmn2_1", "cell": {"a": 7.437, "b": 6.4, "c": 6.139}, "sites": [["Cu", "4b", 0.2474, 0.1743, 0], ["Zn", "2a", 0, 0.3475, 0.496], ["Si", "2a", 0, 0.6743, 0.9921], ["S", "2a", 0, 0.3611, 0.874], ["S", "2a", 0, 0.6784, 0.3411], ["S", "4b", 0.2373, 0.8276, 0.8783]]}}, "measured": ["Measured at an unlisted temperature: a = 7.437 Å, b = 6.400 Å and c = 6.139 Å (Rosmus and Aitken, Acta Crystallographica E, 2011; COD 2229829). The relaxed volume is 0.7% larger. In the measured cell, the relaxed fractional coordinates put every atom within 0.05 Å of its measured place."], "notes_on_the_results": {"notes": ["Relaxed Cu₂ZnSiS₄: space group Pmn2_1, 16 atoms in the primitive cell, 18.39 Å³ per atom, 3.94 g/cm³", "Neighbours: Cu has 4 S at 2.29 to 2.33 Å [CuS₄ tetrahedron, angles 105 to 113°]. Zn has 4 S (1 at 2.34, 1 at 2.36 and 2 at 2.39 Å) [ZnS₄ tetrahedron]. Si has 4 S (1 at 2.16 and 3 at 2.17 Å) [SiS₄ tetrahedron]. S1 has 1 Si at 2.16 Å, 2 Cu at 2.32 Å and 1 Zn at 2.36 Å. S2 has 1 Si at 2.17 Å, 2 Cu at 2.31 Å and 1 Zn at 2.34 Å. S3 has 1 Si at 2.17 Å, 2 Cu at 2.29 and 2.33 Å and 1 Zn at 2.39 Å. The shortest Cu–Zn distance is 3.61 Å, Cu–Cu 3.66 Å, Cu–Si 3.69 Å and Zn–Si 3.69 Å.", "Formation energy: −0.614 eV per atom, from fcc Cu (space group Fm-3m), hcp Zn (space group P6_3/mmc), Si (space group Fd-3m) and orthorhombic S₈ (space group Fddd).", "Magnetism: no moments survive from a start with parallel spins.", "Band gap (optB88-vdW): 1.24 eV, direct, at Γ."]}, "run_times": {"this_calculation": ["VASP, optB88-vdW single point, 2 runs (16 atoms): 31 s (3×3×3 k-mesh, spin-polarised, light settings) and 47 s (72 k-points) on 32 vCPUs (AMD EPYC).", "The learned potential PET-OMat, finite-difference Hessian to precondition DFT's relaxation (16 atoms): 16 s on 4 vCPUs (AMD EPYC).", "VASP, optB88-vdW relaxation (16 atoms, 3×3×3 k-mesh, 3 steps): 75 s on 32 vCPUs (AMD EPYC).", "VASP, optB88-vdW single point with band energies (16 atoms, 36 k-points, bands at 76 k-points): 84 s on 32 vCPUs (AMD EPYC).", "Together these used 2.1 vCPU-hours."]}}